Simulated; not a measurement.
{"formula": "Ta3NbCo2", "space_group": "Fmm2", "property": "electric field gradients and quadrupole couplings", "method": {"name": "r²SCAN", "program": "dft", "known_error": "In our tests on 74 crystals, 83 quadrupole couplings of various elements lay typically 10% from the measured ones, and within 25% four times in five, though small ones can be far off."}, "notes": ["The gradients are for atoms at rest. Vzz is the tensor's principal value of largest size. A coupling is the size of eQVzz/h, for the isotope's tabulated quadrupole moment Q (Stone, IAEA, INDC(NDS)-0833, 2021). A site's number counts its element's sites in the structure's order.", "Spin–orbit coupling is left out, which can move the gradients at and beside Ta. In our tests it moved some heavy elements' by next to nothing, and Bi's in Bi₂Se₃ by over half.", "The remaining notes are on the crystal's structure and ground state.", "r²SCAN puts the magnetic metals Cr, Fe and Co too low in energy beside many of their compounds, so one that has been made can seem unstable, most of all where that element is among its competing phases."], "caution": "Some of these results are doubtful; see the notes after them.", "structure": {"cell": {"a": 4.975, "b": 8.653, "c": 8.54}, "sites": [["Ta", "4a", 0, 0, 0], ["Ta", "8c", 0, 0.161, 0.3394], ["Nb", "4a", 0, 0, 0.6785], ["Co", "8b", 0.25, 0.25, 0.089]], "relaxed_in": "r²SCAN", "starting_structure": "a calculated one, made by putting other elements into a structure from the Materials Project or the Crystallography Open Database and relaxing it with the learned potential PET-OMat"}, "values": {"sites": {"Ta1": {"Vzz_1e21_V_per_m2": 14.8, "asymmetry": 0.63, "isotope": "181Ta", "quadrupole_coupling_size_MHz": 1135, "highest_NQR_line_MHz": 233}, "Ta2": {"Vzz_1e21_V_per_m2": 11.3, "asymmetry": 0.3, "isotope": "181Ta", "quadrupole_coupling_size_MHz": 865, "highest_NQR_line_MHz": 184}, "Nb": {"Vzz_1e21_V_per_m2": 5.31, "asymmetry": 0.32, "Vzz_axis": "along c (towards a neighbouring Ta)", "isotope": "93Nb", "quadrupole_coupling_size_MHz": 41.1, "highest_NQR_line_MHz": 6.79}, "Co": {"Vzz_1e21_V_per_m2": 0.92, "asymmetry": 0.31, "isotope": "59Co", "quadrupole_coupling_size_MHz": 9.32, "highest_NQR_line_MHz": 1.98}}}, "ground_state": {"method": "r²SCAN", "program": "dft", "energy_above_hull_meV_per_atom": 1, "magnetic_order": "none"}, "notes_on_the_results": {"notes": ["By Löwdin's projections, Nb's d orbitals hold 4.41 electrons, and dxy + dx²−y² − (dxz + dyz)/2 − dz² is −0.08, with z along the axis of Vzz. These counts move charge from anions to cations, so they compare only between sites with like neighbours, and to about 0.03 electron. A positive imbalance makes Vzz more positive, but uneven p orbitals, which aren't counted, often outweigh it.", "At Ta1, Ta2 and Co, a coarser mesh of k-points may change the gradient by up to a quarter, or by 0.04 × 10²¹ V/m² where it is small."]}, "run_times": {"this_property": ["r²SCAN single point with electric field gradients, 2 runs (6 atoms): 16 s (13×13×13 k-mesh) and 29 s (17×17×17 k-mesh) on 16 vCPUs (AMD EPYC).", "r²SCAN single point (6 atoms, 10×10×10 k-mesh): 38 s on 4 vCPUs (AMD EPYC).", "Together these used 15 vCPU-minutes."]}}